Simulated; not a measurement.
{"step": "SiH(CH3)2* → SiHCH3* + CH3*", "face": "Ru(0001)", "about": "Part of a network of reactions for the thermal atomic layer deposition of Ru on itself. The slab was cut from the crystal at rev-vdW-DF2's lattice (a = 2.711, c = 4.276 Å), and is 6.4 Å thick, with its lowest 50% of atoms held. In rev-vdW-DF2's tests of this slab with Cl, CO and an adatom, a finer k-mesh than the energies' moved an energy of adsorption by up to 0.01 eV (0.5%), a wider cell (where the site was the same) by 0.01 eV (0.6%), and more held layers by 0.07 eV (3.3%), where the percentages are of those energies' mean size.", "method": "Plane-wave PAW DFT in our DFT code. rev-vdW-DF2 made the structures and vibrations, from starts that learned potentials proposed, and r²SCAN+rVV10, optB88-vdW and RPBE are single points on those structures. optB88-vdW is close kin to rev-vdW-DF2, so their agreement shows little, and RPBE has no dispersion, so it binds large fragments too weakly. A star marks what is adsorbed. Each fragment is alone in its cell on a clean face, where a film that grows is crowded and rough. Energies are electronic, with no zero-point energy unless they say so. The slab is Ru64, with its lowest 32 atoms held, in a cell of 1.02 nm² by 25 Å, with a dipole correction. Its k-mesh is 2×2 shifted for structures and 3×3 shifted for energies, which are extrapolated from a Gaussian smearing of 0.2 eV. Each energy had a search for lower electronic states. rev-vdW-DF2's also tested for a magnet, and the other methods have spin only where it found one. Wavenumbers are with the slab held still, so by the reduced mass the stretch of a bond to one of its atoms is too low, by up to about half where that atom is much the lighter. Reactants and products are each at their lowest found, and apart, from runs that aren't among those timed here. Atoms count as bonded within 1.22 times the sum of their covalent radii plus 0.1 Å, and hollows of different stacking aren't told apart.", "search": "The learned potential PET-MAD began 18 scans and 40 guesses with the bonds half made, and refined the lowest, which it also tried at 24 other places. Another learned potential climbed from 32 copies of the lowest tops. DFT tried 2 of the lowest paths, and a lower one may exist. Moves between sites and conformers are taken to be faster than the step. One calculator jumped between all these structures, which is the likely cause of any warning on its trajectory's energy.", "known_errors": ["Against 15 barriers of small molecules on Ru, Rh, Ir and NiAl, derived from measurements (three are those of functionals that match molecular beams, one of them RPBE), the mean absolute error was 0.41 eV (46% of the mean size) in rev-vdW-DF2, 0.50 (55%) in r²SCAN+rVV10, 0.35 (39%) in optB88-vdW and 0.16 (18%) in RPBE. On average rev-vdW-DF2 put the 7 from the gas 0.56 eV (77%) too low, the 5 splittings on the surface 0.29 eV (31%) too low and the 3 recombinations 0.28 eV (22%) too high. In rev-vdW-DF2, 29 differences between them of over 0.2 eV (0.87 on average) were 58% off, and 86% had the right sign. So rev-vdW-DF2 missed our pass mark (0.2 eV and 25%, with differences under 50% off and 85% right in sign). RPBE met it. Trends between faces are barely tested. No measured case had a halogen, a precursor or a large ligand, or was on Mo or a silicide.", "A random 162 steps were searched again on PET-MAD alone, about three times as hard and from another seed. In rev-vdW-DF2 its top was over 0.1 eV lower (about 14% of a typical barrier) in 24, and that much higher in 11. Only 10 of the lower ones were converged saddles that lead to the products, and those were at most 0.5 eV lower.", "As a test of the program alone, VASP made r²SCAN+rVV10 single points on the same structures for 1099 steps of smaller fragments without spin. Its barriers differed from our DFT code's by a mean 0.004 eV (0.6% of their mean size), and by at most 0.03."], "outcome": "The top is a saddle that was converged on DFT's forces, with a negative curvature along its mode. DFT relaxations from its two sides gave the structures before and after it. Those could stop at 0.05 eV/Å, so either may be a shelf and no true minimum.", "top_above_the_reactants_eV": {"rev-vdW-DF2": 0.38, "r²SCAN+rVV10": 0.4, "optB88-vdW": 0.42, "RPBE": 0.45, "range": "0.07 eV, 17% of their mean size (0.04 eV without RPBE)"}, "reaction_energy_eV": {"rev-vdW-DF2": -0.49, "r²SCAN+rVV10": -0.53, "optB88-vdW": -0.36, "RPBE": -0.34, "range": "0.19 eV, 44% of their mean size (0.17 eV without RPBE)", "signs": "agree"}, "rates": {"about": "By transition-state theory, at kT/h over the highest in free energy of the top and the two sides, with no tunnelling, diffusion or count of equivalent paths. Where two fragments meet, a constant is per site, and is to be multiplied by both coverages. The adsorbate's atoms vibrate harmonically on a rigid slab, with imaginary modes and those under 50 cm⁻¹ raised to that, which understates the entropy of what is loosely bound.", "°C": [200, 300, 400], "forward": {"rev-vdW-DF2_zero_point_change_to_the_top_eV": -0.02, "rev-vdW-DF2_prefactor_over_the_top_at_300_°C_per_s": "3.7e+12", "log10_rate_constant_per_s": {"rev-vdW-DF2": [8.7, 9.4, 9.9], "r²SCAN+rVV10": [8.5, 9.3, 9.8], "optB88-vdW": [8.3, 9.1, 9.6], "RPBE": [8.0, 8.8, 9.4], "range": [0.7, 0.6, 0.5], "range_without_RPBE": [0.4, 0.3, 0.3]}}, "backward": {"rev-vdW-DF2_zero_point_change_to_the_top_eV": 0.05, "rev-vdW-DF2_prefactor_over_the_top_at_300_°C_per_s": "4.4e+12", "log10_rate_constant_per_s": {"rev-vdW-DF2": [2.8, 4.5, 5.7], "r²SCAN+rVV10": [2.2, 4.0, 5.3], "optB88-vdW": [3.7, 5.2, 6.3], "RPBE": [3.7, 5.3, 6.4], "range": [1.5, 1.3, 1.1], "range_without_RPBE": [1.5, 1.2, 1.0]}}}, "in_rev-vdW-DF2": {"apart": {"SiH(CH3)2*": "Si to 3 Ru; H to 1 Ru", "CH3*": "C to 3 Ru", "SiHCH3*": "Si to 3 Ru; H to 1 Ru"}, "along_the_path": {"before": {"eV_against_the_top_on_the_structures_mesh": -0.36, "parting_Si5–C7_Å": 1.91, "bonded": "Si to 3 Ru; H to 1 Ru"}, "top": {"eV_against_the_top_on_the_structures_mesh": 0.0, "parting_Si5–C7_Å": 2.31, "bonded": "Si to 3 Ru; H to 1 Ru; C to 1 Ru"}, "after": {"eV_against_the_top_on_the_structures_mesh": -0.39, "parting_Si5–C7_Å": 3.01, "bonded": "Si to 3 Ru; H to 1 Ru (×2); C to 2 Ru"}}, "at_the_top": {"bonds_to_the_slab_Å": {"Si5–Ru(s)": [2.35, 2.4, 2.43], "H6–Ru(s)": [1.7], "C7–Ru(s)": [2.28]}, "own_bonds_Å": {"C1–Si5": 1.88, "Si5–H6": 1.82, "Si5–C7": 2.31}, "bader_charge_e": 0.23, "bader_charges_e": {"C1": -0.71, "Si5": 1.53, "C7": -0.39}, "work_function_eV": {"clean": 5.3, "with_it": 4.51}, "d_band_centre_of_the_bonded_atoms_when_clean_eV": -1.46, "largest_move_of_a_slab_atom_Å": 0.14, "wavenumbers_cm-1": "187i 91 113 144 150 193 228 236 307 368 429 576 698 710 721 774 779 1182 1228 1354 1374 1397 1400 1685 2763 2927 2945 3003 3028 3032", "structure_Å": "C1 0.00 0.00 3.64; H2 0.87 -0.56 4.00; H3 -0.15 0.89 4.27; H4 -0.89 -0.65 3.71; Si5 0.23 0.42 1.83; H6 -1.17 1.58 1.76; C7 1.92 1.92 2.32; H8 2.66 2.72 2.10; H9 2.45 1.20 2.96; H10 1.13 2.44 2.90; Ru(s) 0.29 -1.06 0.01; Ru(s) -1.11 1.36 0.07; Ru(s) 1.68 1.36 0.12"}}, "doubts": ["Some of these results are doubtful; see the notes after them."], "notes_on_the_results": {"doubts": ["SiHCH3* is 0.11 eV higher in rev-vdW-DF2 in the lowest pose found with no bond past the usual limit."]}, "run_times": ["a search for a fragment's poses with the learned potential PET-MAD (74 atoms): 620 s on 16 vCPUs (Intel Xeon).", "a search for a step's saddles with the learned potential PET-MAD (74 atoms): 516 s on 16 vCPUs (AMD EPYC).", "rev-vdW-DF2 search for a saddle and its ends in our DFT code, with the learned potential PET-MAD choosing the steps (74 atoms): 946 s on 16 vCPUs (AMD EPYC).", "rev-vdW-DF2 relaxation of a slab in our DFT code (64 atoms): 29 s on 16 vCPUs (AMD EPYC).", "rev-vdW-DF2 single point on a slab in our DFT code, with a search for lower electronic states, 3 runs (64 to 74 atoms): 18 to 479 s each on 16 vCPUs (AMD EPYC).", "r²SCAN+rVV10 single point on a slab in our DFT code, with a search for lower electronic states, 2 runs (64 to 74 atoms): 115 to 138 s each on 16 vCPUs (AMD EPYC).", "optB88-vdW single point on a slab in our DFT code, with a search for lower electronic states, 2 runs (64 to 74 atoms): 35 to 49 s each on 16 vCPUs (AMD EPYC).", "RPBE single point on a slab in our DFT code, with a search for lower electronic states, 2 runs (64 to 74 atoms): 31 to 39 s each on 16 vCPUs (AMD EPYC).", "searches for saddles and their ends with a learned potential, and not DFT (74 atoms): 26 s on one shared H100.", "rev-vdW-DF2 force constants of an adsorbate by finite differences in our DFT code, 2 runs (74 atoms): 500 to 505 s each on 16 vCPUs (AMD EPYC)."]}